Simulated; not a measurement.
{"formula": "Mn3O5", "space_group": "P-1", "property": "surface energy and work function", "of": {"face": "(3 -1 2)", "terminations": ["0.5 O (out of Mn3O5), with Mn2O3 (out of Mn3O5) at 1.30 Å, Mn3O4.5 (out of Mn3O5) at 2.65 Å and Mn3O5 at 4.03 Å beneath it as cut", "0.5 O (out of Mn3O5), with MnO2 (out of Mn3O5) at 1.32 Å, Mn3O4.5 (out of Mn3O5) at 2.65 Å and Mn3O5 at 4.03 Å beneath it as cut"]}, "method": {"name": "r²SCAN on a slab", "program": "dft"}, "notes": ["The cut isn't flat, but goes round some atoms.", "The cut breaks 19.8 Mn–O (1.86 to 2.29 Å) bonds per nm², for the two new faces together.", "The slab's two sides differ, so its energy and stress are their means, and any pair of numbers is in the order of the terminations.", "The slab is bare and stoichiometric. A learned potential (PET-OMat) chose its cut and starting positions, from which r²SCAN relaxed it, with its middle held.", "The remaining notes are on the crystal's structure and ground state.", "Without a U, r²SCAN can turn an insulating oxide or halide with moments into a metal.", "r²SCAN can give a metal moments that are too large, or that the real one lacks, and can choose the wrong order.", "r²SCAN's large moments on Mn made several metals' volumes over 5% too large in our tests."], "caution": "Some of these results are doubtful; see the notes after them.", "values": {"mean_surface_energy_J_per_m2": null, "work_function_eV": null}, "structure": {"cell": {"a": 4.92, "b": 5.38, "c": 7.332, "alpha": 108.61, "beta": 93.87, "gamma": 115.34}, "sites": [["Mn", "1a", 0, 0, 0], ["Mn", "1b", 0, 0, 0.5], ["Mn", "2i", 0.378, 0.7369, 0.2826], ["Mn", "2i", 0.3735, 0.7623, 0.7886], ["O", "2i", 0.0215, 0.3691, 0.1586], ["O", "2i", 0.2101, 0.9964, 0.2312], ["O", "2i", 0.2698, 0.8594, 0.5699], ["O", "2i", 0.3433, 0.3882, 0.6519], ["O", "2i", 0.4056, 0.1691, 0.9587]], "relaxed_in": "r²SCAN", "starting_structure": "a guess, made by putting other elements into another crystal's structure, and relaxing or resizing it with learned potentials", "slab": {"atoms": 128, "thickness_A": 11.1, "surface_cell": {"a": 10.69, "b": 10.92, "gamma": 94.1}}}, "ground_state": {"method": "r²SCAN", "program": "dft", "energy_above_hull_meV_per_atom": 29, "magnetic_order": "ferrimagnetic"}, "notes_on_the_results": {"notes": ["The slab, or the cell that it's set against, may not have kept the crystal's state of spins and orbitals. So its figures are unreliable, and none is given as a value.", "In r²SCAN+U (U = 1.7 eV on Mn) the crystal is a metal. Here it's relaxed and cut without the U, which our slabs keep only for closed shells, or for magnets with a clear gap. The slab's d or f electrons may still have settled in other orbitals than the crystal's, which isn't checked directly.", "The remaining notes are on the crystal's structure and ground state.", "Against the structure on which the magnetic orders were first compared, the lowest one's relaxation strains the crystal by up to 1.7% and shifts atoms by up to 0.04 Å."], "on_the_method": {"known_error": "None applies, since it gives no value."}}, "run_times": {"this_property": ["The learned potential PET-OMat, first guess at the structure, which DFT may not use (16 atoms): 12 s on 4 vCPUs (AMD EPYC).", "The learned potential PET-OMat, screening and relaxations of candidate slabs, 6 runs: from 10 s (at most 96 atoms) to 9.8 min (at most 96 atoms, 16 faces) on 16 vCPUs, summing to 19 min.", "r²SCAN relaxation in a fixed cell, 2 runs (spin-polarised, cell with vacuum): 4.4 min (64 atoms, 32 k-points, 8 steps) and 8.9 min (112 atoms, 20 k-points, 10 steps) on 16 vCPUs (AMD EPYC).", "r²SCAN relaxation in a fixed cell (128 atoms, 16 k-points, spin-polarised, cell with vacuum, 9 steps): 9.5 min on 32 vCPUs (AMD EPYC).", "r²SCAN single point, 5 runs (spin-polarised): from 63 s (16 atoms, 1,320 k-points) to 8.3 min (112 atoms, 35 k-points, cell with vacuum) on 16 vCPUs (AMD EPYC), summing to 17 min.", "r²SCAN single point (128 atoms, 30 k-points, spin-polarised, cell with vacuum): 7.9 min on 32 vCPUs (AMD EPYC).", "r²SCAN single point with band energies, 2 runs (spin-polarised, cell with vacuum): 3.6 min (64 atoms, 66 k-points, bands at 22 k-points) and 10 min (112 atoms, 35 k-points, bands at 17 k-points) on 16 vCPUs.", "r²SCAN single point with band energies (128 atoms, 30 k-points, bands at 14 k-points, spin-polarised, cell with vacuum): 10 min on 32 vCPUs (Intel Xeon).", "Together these used 32 vCPU-hours.", "These runs were for 3 cuts of its faces together."]}}